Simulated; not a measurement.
{"formula": "Ca4CdF10", "space_group": "R-3m", "property": "band gap", "method": {"name": "HSE06, without phonons or spin–orbit coupling, but for the values that name the coupling", "program": "dft"}, "notes": ["Coordinates of k are in the reciprocal axes of the conventional cell."], "values": {"band_gap_eV": 6.94, "gap_type": "indirect", "valence_top_at": "zone-boundary point k = (0, 0.5, 1)", "conduction_bottom_at": "Γ", "least_direct_gap_eV": 7.26, "least_direct_gap_at": "Γ", "band_gap_with_spin_orbit_eV": 6.92}, "structure": {"cell": {"a": 3.838, "c": 47.046}, "sites": [["Ca", "6c", 0, 0, 0.2001], ["Ca", "6c", 0, 0, 0.3996], ["Cd", "3a", 0, 0, 0], ["F", "6c", 0, 0, 0.0496], ["F", "6c", 0, 0, 0.15], ["F", "6c", 0, 0, 0.2502], ["F", "6c", 0, 0, 0.3497], ["F", "6c", 0, 0, 0.4498]], "relaxed_in": "r²SCAN", "starting_structure": "a calculated one from the Alexandria database"}, "ground_state": {"method": "r²SCAN", "program": "dft", "energy_above_hull_meV_per_atom": 1, "band_gap_eV": 5.52, "magnetic_order": "none"}, "notes_on_the_results": {"notes": ["The gap with spin–orbit coupling is HSE06's, less the 0.02 eV that the coupling takes from the gap in r²SCAN on this structure."], "on_the_method": {"known_error": "In our tests on 19 halides to which it gave over 6 eV, HSE06 was 2 eV narrower than the measured gap on average."}}, "run_times": {"this_property": ["HSE06 single point with band energies (15 atoms, 25 k-points, bands at 3 k-points): 19 s on 16 vCPUs (Intel Xeon).", "r²SCAN+SOC single point with band energies (15 atoms, 49 k-points, with a search for the band edges over many further k-points): 12 s on 16 vCPUs (Intel Xeon).", "Together these used 8.3 vCPU-minutes.", "Of these, the runs added for a study of the band edges with spin–orbit coupling (methods run: r²SCAN+SOC) used 3.2 vCPU-minutes.", "A calculation may also rest on runs that weren't added for it."]}}